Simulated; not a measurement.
{"property": "how strain changes a hop's barrier", "host": "zinc-blende GaAs", "formula": "GaAs", "defect": "an interstitial Sn", "symbol": "Sn_i", "method": "Plane-wave PAW DFT, in a supercell of 256 sites with one k-point away from Γ, Gaussian smearing of 0.01 eV and no symmetry, at 0 K and without vibrations, dispersion or spin–orbit coupling. The starts are the lowest form and the highest saddle of the lowest path for long-range travel that a search with elastic bands had found in r²SCAN, without strain and with an older build. r²SCAN relaxed the atoms to 0.005 eV/Å without strain, and to 0.01 at each strain of the series. The saddle, to twice those forces, came from a minimum-mode search that tested its curvature and order once but not its ends, and was mostly followed by relaxations across that mode and our own Newton steps along it. HSE06 and PBEsol each moved the atoms again, without strain. Each method has its own lattice and elastic constants, and its cutoff's middle is 450 eV in r²SCAN, 390 eV in HSE06 and 390 eV in PBEsol. Each relaxed cell was searched for lower electronic states. A strained one starts from the unstrained structure and magnetic order, so another form may come lower under strain. Dipoles come from the stress less the perfect supercell's, averaged over the defect's own symmetry. Charged formation energies have Kumagai and Oba's correction, with r²SCAN's static permittivity and its slope in the strain. Their dipoles take the band edge's own slope, in place of the program's estimated offset. A barrier is a plain difference of energies.", "known_error": "This kind missed its check against measurements. The main methods missed five measured migration volumes, all small, by 93% of their mean size on average. Only one was in a host with a gap, germanium, where r²SCAN has the right sign but over twice the size. No saddle's anisotropy was checked. A migration volume can depend on the supercell's size, mostly in oxides and Ge. In r²SCAN a larger supercell changed 13 of 77 migration volumes by over 10% and 0.5 Å³, with a median of 19% among those. Ten of them were among the 32 in oxides, and two among the five in Ge.", "definitions": "Strain and stress are positive in tension. The conventional cell's a lies along x and its b in the plane of x and y, and tensors are listed as xx, yy, zz, yz, xz and xy. The elastic dipole is minus the formation energy's slope in the strain, with the atoms' chemical potentials fixed. The relaxation volume is that energy's slope in the pressure, where 1 Å³ is 6.24 meV/GPa. It's the crystal's change of volume at a fixed number of sites. An atom's listed neighbours are only its nearest, and may leave out bonds that are over about a tenth longer. A charged defect's values depend on where its electrons go, and have the Fermi level tied to the valence band's top unless they name the conduction band. Where a strain splits either edge, dipoles and slopes take its mean. The barrier is the saddle's energy over the lowest form's, which needn't lie beside it, and leaves out the defect's formation. The migration dipole is the saddle's less the mean over the lowest form's orientations, and a positive migration volume means that pressure raises the barrier. Under biaxial strain the crystal is a film on the named plane with a free face, and under uniaxial stress a bar along the named direction with free sides, both by linear elasticity. Slopes are for the printed orientation under each equivalent plane or direction. The series takes at each sign the one that lowers the energy most, as if the defect could turn, and does so for the form and the saddle separately, so it gives the easiest copy of this hop, which needn't be enough for long-range travel. The barrier's slopes hold only while a strain splits the lowest form's orientations by less than kT.", "notes": ["In its lowest form the added Sn has taken a site of Ga, and the atom between the sites is the Ga that it ousted.", "Another path's top lay within 0.15 eV of this saddle, and could come lower under strain.", "This charge needn't be the stable one at a given Fermi level."], "host_crystal": {"space_group": "F-43m", "a_b_c_Å": {"r²SCAN": [5.668, 5.668, 5.668], "HSE06": [5.684, 5.684, 5.684], "PBEsol": [5.659, 5.659, 5.659]}, "volume_per_atom_Å3": {"r²SCAN": 22.76, "HSE06": 22.95, "PBEsol": 22.66}, "bulk_modulus_GPa": {"r²SCAN": 72, "HSE06": 72, "PBEsol": 69}, "elastic_constants_in_r²SCAN_GPa": {"C11": 117, "C12": 50, "C44": 60}, "band_gap_eV": {"r²SCAN": 0.96, "HSE06": 1.28, "PBEsol": 0.43}, "gap_under_pressure_meV_per_GPa": {"r²SCAN": 110.7, "HSE06": 117.0, "PBEsol": 107.0}}, "lowest_form": {"charge": 2, "net_spin_μB": 0, "structure_in_r²SCAN": {"point_group_within_0.04_Å": "3m", "in_words": "One Sn has 4 As at 2.60 to 2.66 Å and 1 Ga at 2.78 Å, and lies on a site of Ga, which in the perfect crystal has 4 neighbours at a mean 2.45 Å. One Ga lies between the sites, with 3 Ga at 2.61 Å, 3 As at 2.77 Å, 1 Sn at 2.78 Å and 3 As at 3.11 Å.", "nearest_atoms_Å": ["Sn 0.80 -0.80 0.80", "Ga -0.80 0.80 -0.80", "As 2.30 -2.30 2.30", "Ga -2.22 -0.87 -2.22", "Ga 0.87 2.22 -2.22", "Ga -2.22 2.22 0.87", "As -0.75 -2.31 -0.75", "As 2.31 0.75 -0.75", "As -0.75 0.75 2.31", "As -0.67 0.67 -3.57", "As -3.57 0.67 -0.67", "As -0.67 3.57 -0.67"]}, "Bader_charges_and_volumes_in_r²SCAN": "Sn +0.81 e and 23.2 Å³; Ga +0.29 e and 16.3 Å³; the perfect host's As -0.77 e and 28.9 Å³; the perfect host's Ga +0.77 e and 16.6 Å³", "elastic_dipole_eV": {"r²SCAN": [15.6, 15.6, 15.6, 0.1, -0.1, 0.1], "HSE06": [15.2, 15.2, 15.2, -0.1, 0.1, -0.1], "PBEsol": [14.6, 14.6, 14.6, -0.2, 0.2, -0.2]}, "relaxation_volume_Å3": {"r²SCAN": 34.5, "HSE06": 33.8, "PBEsol": 33.8}, "relaxation_volume_with_the_Fermi_level_at_the_conduction_band_Å3": {"r²SCAN": 70.0, "HSE06": 71.3, "PBEsol": 68.1}}, "saddle": {"charge": 2, "net_spin_μB": 0, "structure_in_r²SCAN": {"point_group_within_0.04_Å": "m", "in_words": "One Sn lies between the sites, with 1 As at 2.55 Å, 2 As at 2.72 Å and 1 Ga at 2.83 Å. One Ga lies between the sites, with 1 As at 2.46 Å, 1 Ga at 2.76 Å, 2 As at 2.80 Å and 1 Sn at 2.83 Å. A site of Ga, which in the perfect crystal has 4 neighbours at a mean 2.45 Å, is empty, with 3 As at 2.58 to 2.71 Å and 1 As at 2.90 Å from its middle. The host's other largest moves are As by 0.45 Å.", "nearest_atoms_Å": ["Ga -0.41 -1.04 1.04", "Sn -0.08 0.95 -0.95", "As 2.00 -1.37 1.37", "As 2.21 1.74 -1.74", "As -1.10 1.63 1.48", "As -1.10 -1.48 -1.63", "Ga 0.62 -2.85 2.85"]}, "Bader_charges_and_volumes_in_r²SCAN": "Sn +0.71 e and 23.5 Å³; Ga +0.46 e and 17.1 Å³", "elastic_dipole_eV": {"r²SCAN": [17.5, 14.2, 14.2, -1.5, -0.7, 0.7], "HSE06": [16.9, 13.7, 13.7, -1.5, -0.5, 0.5], "PBEsol": [15.9, 12.7, 12.7, -1.2, -1.1, 1.1]}, "relaxation_volume_Å3": {"r²SCAN": 33.8, "HSE06": 32.8, "PBEsol": 31.8}, "relaxation_volume_with_the_Fermi_level_at_the_conduction_band_Å3": {"r²SCAN": 69.2, "HSE06": 70.3, "PBEsol": 66.1}}, "hop": {"largest_moves_between_its_ends": "Ga by (-1.7, -1.4, 1.4) Å and Sn by (1.5, -1.4, 1.4) Å", "barrier_eV": {"r²SCAN": 1.25, "HSE06": 1.27, "PBEsol": 1.08}, "migration_dipole_eV": {"r²SCAN": [1.9, -1.4, -1.4, -1.5, -0.7, 0.7], "HSE06": [1.7, -1.5, -1.5, -1.5, -0.5, 0.5], "PBEsol": [1.3, -1.9, -1.9, -1.2, -1.1, 1.1]}, "migration_volume_Å3": {"r²SCAN": -0.8, "HSE06": -1.0, "PBEsol": -2.0}, "slopes_of_the_barrier": {"meV_per_%_of_biaxial_strain": {"(0 0 1), (0 1 0)": {"r²SCAN": -16, "HSE06": -15, "PBEsol": -11}, "(1 0 0)": {"r²SCAN": 45, "HSE06": 44, "PBEsol": 50}}, "meV_per_%_of_strain_under_uniaxial_stress": {"[1 1 0], [1 0 -1]": {"r²SCAN": -15, "HSE06": -12, "PBEsol": -16}, "[1 -1 0], [1 0 1]": {"r²SCAN": -1, "HSE06": -3, "PBEsol": 6}, "[0 1 1]": {"r²SCAN": 37, "HSE06": 37, "PBEsol": 37}, "[0 1 -1]": {"r²SCAN": 7, "HSE06": 6, "PBEsol": 12}}}, "classical_rates_with_an_assumed_prefactor_of_1e13_per_s": {"at_400_°C": {"log10_of_hops_per_s": {"r²SCAN": 3.7, "HSE06": 3.5, "PBEsol": 4.9}, "factor_at_1_GPa_of_pressure": {"r²SCAN": 1.1, "HSE06": 1.1, "PBEsol": 1.2}, "range_of_the_methods_in_decades": 1.5}}}, "agreement_of_the_methods": "Each of the defect's volumes and slopes has 3 methods. Of the 10 that aren't close to zero, they agree on every sign, and their range is a median 9% of the largest size.", "series_in_r²SCAN": {"hydrostatic_pressure": {"volume_change_%": [-1.5, 0.0, 1.5], "pressure_GPa": [1.13, 0.0, -1.05], "lowest_form": {"mean_distance_from_Sn_to_its_4_nearest_As_Å": [2.632, 2.643, 2.653]}, "saddle": {"mean_distance_from_Sn_to_its_3_nearest_As_Å": [2.657, 2.662, 2.667]}, "barrier_eV": [1.239, 1.246, 1.25]}, "biaxial_strain_on_(0 0 1)_unless_another_is_named": {"strain_%": [-2.0, -1.0, 0.0, 1.0, 2.0], "stress_GPa": [-2.68, -1.29, 0.0, 1.2, 2.31], "volume_change_per_unit_strain": 1.15, "lowest_form": {"mean_distance_from_Sn_to_its_4_nearest_As_Å": [2.627, 2.635, 2.643, 2.651, 2.659]}, "saddle": {"plane": ["(1 0 0)", "(1 0 0)", null, "(0 0 1)", "(0 0 1)"], "mean_distance_from_Sn_to_its_3_nearest_As_Å": [2.658, 2.659, 2.662, 2.668, 2.675]}, "barrier_eV": [1.131, 1.195, 1.246, 1.223, 1.187]}, "uniaxial_stress_along_[1 1 0]_unless_another_is_named": {"strain_%": [-1.0, 0.0, 1.0], "stress_GPa": [-1.26, 0.0, 1.19], "volume_change_per_unit_strain": 0.56, "lowest_form": {"direction": ["[1 -1 0]", null, "[1 1 0]"], "mean_distance_from_Sn_to_its_4_nearest_As_Å": [2.639, 2.643, 2.647]}, "saddle": {"direction": ["[0 1 1]", null, "[1 1 0]"], "mean_distance_from_Sn_to_its_3_nearest_As_Å": [2.659, 2.662, 2.681]}, "barrier_eV": [1.209, 1.246, 1.226]}}, "run_times": ["r²SCAN relaxation and search for lower states of the perfect supercell, in the DFT code (256 atoms): 281 s on 32 vCPUs (AMD EPYC).", "r²SCAN relaxation and search for lower states, in the DFT code (257 atoms): 313 s on 32 vCPUs (Intel Xeon).", "r²SCAN relaxations and searches for lower states under strain of the perfect supercell, in the DFT code, 6 runs (256 atoms): 476 to 838 s each on 32 vCPUs (AMD EPYC).", "r²SCAN relaxations and searches for lower states under strain, in the DFT code (257 atoms): 2,375 s on 32 vCPUs (AMD EPYC).", "r²SCAN saddle search and search for lower states, in the DFT code (257 atoms): 4,421 s on 32 vCPUs (Intel Xeon).", "r²SCAN saddle searches and searches for lower states under strain, in the DFT code (257 atoms): 6,015 s on 32 vCPUs (AMD EPYC).", "HSE06 relaxation and search for lower states of the perfect supercell, in the DFT code (256 atoms): 90 s on one H200.", "HSE06 relaxation and search for lower states, in the DFT code (257 atoms): 99 s on one H100.", "HSE06 saddle search and search for lower states, in the DFT code (257 atoms): 424 s on one H100.", "PBEsol relaxation and search for lower states of the perfect supercell, in the DFT code (256 atoms): 171 s on 32 vCPUs (AMD EPYC).", "PBEsol relaxation and search for lower states, in the DFT code (257 atoms): 533 s on 32 vCPUs (AMD EPYC).", "PBEsol saddle search and search for lower states, in the DFT code (257 atoms): 469 s on 32 vCPUs (Intel Xeon)."]}